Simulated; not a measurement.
{"formula": "C12H6F2N2O2", "space_group": "P-1", "property": "effective masses", "method": {"name": "r²SCAN+rVV10 without spin–orbit coupling or phonons, as the bare bands' conductivity masses, averaged over each edge's carriers at 300 K", "program": "The DFT code and BoltzTraP2 26.3.1"}, "notes": ["A carrier's mass is the harmonic mean over directions.", "The distance to the next band is the least at one k-point, among the states within 0.1 eV of the edge.", "Values are capped at 50 mₑ. A heavier mass is only rough, and the interpolation's noise can make it far too light.", "Coordinates of k are in the reciprocal axes of the conventional cell.", "The remaining notes are on the crystal's structure and ground state.", "In a crystal of molecules, the gap in r²SCAN+rVV10 was typically 35 to 45% narrower than by G₀W₀ in our tests."], "structure": {"cell": {"a": 7.443, "b": 7.358, "c": 8.911, "alpha": 94.96, "beta": 93.92, "gamma": 95.36}, "sites": [["C", "2i", 0.0609, 0.1353, 0.2703], ["C", "2i", 0.0633, 0.2467, 0.0205], ["C", "2i", 0.0933, 0.6122, 0.2901], ["C", "2i", 0.0869, 0.3702, 0.757], ["C", "2i", 0.1242, 0.8864, 0.7296], ["C", "2i", 0.1273, 0.7781, 0.981], ["C", "2i", 0.1501, 0.1976, 0.1512], ["C", "2i", 0.1608, 0.3131, 0.8973], ["C", "2i", 0.2167, 0.842, 0.8615], ["C", "2i", 0.2304, 0.4177, 0.6718], ["C", "2i", 0.3463, 0.3299, 0.888], ["C", "2i", 0.3552, 0.1363, 0.327], ["H", "2i", 0.1926, 0.9371, 0.6361], ["H", "2i", 0.2073, 0.7468, 0.0796], ["H", "2i", 0.231, 0.4693, 0.5623], ["H", "2i", 0.363, 0.86, 0.8713], ["H", "2i", 0.4532, 0.3004, 0.9669], ["H", "2i", 0.5109, 0.4095, 0.7153], ["O", "2i", 0.1884, 0.0999, 0.3821], ["O", "2i", 0.3344, 0.2021, 0.1865], ["N", "2i", 0.2419, 0.595, 0.3299], ["N", "2i", 0.384, 0.3922, 0.7525], ["F", "2i", 0.4417, 0.9831, 0.3161], ["F", "2i", 0.4622, 0.2579, 0.4221]], "relaxed_in": "r²SCAN+rVV10", "starting_structure": "a measured one from the Crystallography Open Database"}, "values": {"electron_mass_mₑ": 3.2, "electron_masses_by_direction_mₑ": {"at 17° from [11−1]": 1.8, "at 23° from [111]": 3.5, "at 23° from [1−10]": 9.4}, "electron_density_of_states_mass_mₑ": 3.2, "effective_density_of_conduction_states_at_300_K_per_cm3": 1.4e+20, "conduction_bottom_at": "zone-boundary point k = (0, 0, 0.5)", "distance_to_the_next_conduction_band_eV": 0.13, "hole_mass_mₑ": 4.1, "hole_masses_by_direction_mₑ": {"at 2° from b": 1.6, "at 4° from a": 11, "normal to the ab plane": "over 50"}, "hole_density_of_states_mass_mₑ": 6.4, "effective_density_of_valence_states_at_300_K_per_cm3": 4.1e+20, "valence_top_at": "zone-boundary point k = (0.5, −0.5, 0.5)", "distance_to_the_next_valence_band_eV": 0.44}, "ground_state": {"method": "r²SCAN+rVV10", "program": "dft", "energy_above_hull_meV_per_atom": 323, "magnetic_order": "none"}, "notes_on_the_results": {"notes": ["Holes, whose edge lies at the zone-boundary point k = (0.5, −0.5, 0.5): 1.57 mₑ at 2° from b, 11.4 at 4° from a and 560 normal to the ab plane, with a harmonic mean of 4.12. Their density-of-states mass, with all bands and valleys, is 6.41 mₑ. At the edge's own wavevector, the next band lies 0.57 eV lower. Among the states within 0.1 eV of the edge, that vertical distance falls to about 0.44 eV.", "The remaining notes are on the crystal's structure and ground state.", "Its volume ends 8% smaller than in the measured structure from which it began. The calculation leaves out thermal and zero-point expansion."], "on_the_method": {"known_error": "We have no test on crystals of molecules or on bands as narrow as its electrons' and holes', whose masses depend strongly on the functional, and whose real carriers often hop as small polarons."}}, "run_times": {"this_property": ["r²SCAN+rVV10 single point with band energies, 5 runs (48 atoms, 3×3×3 k-mesh): from 12 s (bands at 32 k-points) to 42 s (bands at 320 k-points) on 16 vCPUs (AMD EPYC), summing to 2.2 min.", "BoltzTraP2, band interpolation and Boltzmann transport (48 atoms, 4 bands, 356 irreducible k-points): 4 s on 4 vCPUs (AMD EPYC).", "Together these used 36 vCPU-minutes."]}}